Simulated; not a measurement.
{"formula": "C32H22F10N2O6", "space_group": "P-1", "property": "point defect", "of": {"defect": "S on F's site", "site": ["F", "2i", 0.2607, 0.7415, 0.5616]}, "method": {"name": "HSE06 supercell at one k-point, with the atoms held where r²SCAN+rVV10 left them after a search in PBEsol, and corrected for its size", "program": "VASP 6.6.1, with our DFT code for the band gap and the permittivities, and pydefect 0.10.1 for the correction"}, "notes": ["Charges from +1 to −1 were calculated, in a supercell of 144 atoms whose images lie 10.6 Å apart. There, at one mean-value k-point, away from Γ, VASP relaxed twelve defect structures with PBEsol, and then, with r²SCAN+rVV10, the best at each charge that the defect held. A relaxation stops, often at its first step in the second functional, once it is predicted to gain under 4 meV more in the first or 8 meV in the second, and that gain is counted. One that runs out of steps may have up to 50 meV left. The size correction (after Kumagai and Oba) uses a static permittivity of 2.4 to 3.6 by axis. Of three sites it is on the one that is lowest at a charge of −1, by 0.07 and 0.18 eV in PBEsol. Its other charges were started only there, and on another site its levels may differ. Of the five sites that F has, only three were calculated.", "Only the nearest neighbours are listed, so longer bonds may be left out.", "The remaining notes are on the crystal's structure and ground state.", "In a crystal of molecules, the gap in r²SCAN+rVV10 was typically 35 to 45% narrower than by G₀W₀ in our tests."], "caution": "Some of these results are doubtful; see the notes after them.", "structure": {"cell": {"a": 6.754, "b": 8.223, "c": 13.273, "alpha": 91.39, "beta": 106.18, "gamma": 90.93}, "sites": [["C", "2i", 0.0173, 0.0225, 0.058], ["C", "2i", 0.1556, 0.247, 0.1858], ["C", "2i", 0.1639, 0.1621, 0.2767], ["C", "2i", 0.2057, 0.4133, 0.1925], ["C", "2i", 0.2201, 0.2439, 0.374], ["C", "2i", 0.2364, 0.1508, 0.4716], ["C", "2i", 0.2378, 0.4296, 0.8673], ["C", "2i", 0.2594, 0.4963, 0.2893], ["C", "2i", 0.2653, 0.4104, 0.3795], ["C", "2i", 0.2574, 0.5908, 0.71], ["C", "2i", 0.2859, 0.5798, 0.8182], ["C", "2i", 0.3129, 0.6747, 0.296], ["C", "2i", 0.2942, 0.7344, 0.6652], ["C", "2i", 0.3547, 0.7216, 0.8796], ["C", "2i", 0.3646, 0.8714, 0.7282], ["C", "2i", 0.3961, 0.8647, 0.8357], ["H", "2i", 0.1226, 0.2407, 0.0254], ["H", "2i", 0.1276, 0.0334, 0.272], ["H", "2i", 0.1474, 0.0365, 0.4544], ["H", "2i", 0.184, 0.2215, 0.5295], ["H", "2i", 0.1988, 0.4778, 0.1215], ["H", "2i", 0.1786, 0.207, 0.8428], ["H", "2i", 0.2481, 0.7323, 0.2212], ["H", "2i", 0.2567, 0.7367, 0.356], ["H", "2i", 0.3041, 0.4747, 0.4552], ["H", "2i", 0.3969, 0.1208, 0.5085], ["H", "2i", 0.48, 0.6947, 0.317], ["O", "2i", 0.0287, 0.0744, 0.8822], ["O", "2i", 0.207, 0.4294, 0.9535], ["O", "2i", 0.2301, 0.2968, 0.808], ["N", "2i", 0.1005, 0.1719, 0.085], ["F", "2i", 0.1888, 0.4654, 0.6436], ["F", "2i", 0.2607, 0.7415, 0.5616], ["F", "2i", 0.3851, 0.7245, 0.9829], ["F", "2i", 0.4016, 0.0092, 0.6864], ["F", "2i", 0.4688, 0.9965, 0.8954]], "relaxed_in": "r²SCAN+rVV10", "starting_structure": "a measured one from the Crystallography Open Database"}, "values": {"host_band_gap_eV": 3.54, "stable_charges": [1, 0, -1], "transition_levels": [{"charges": "+1/0", "above_valence_band_eV": 0.76, "below_conduction_band_eV": 2.78}, {"charges": "0/-1", "above_valence_band_eV": 2.22, "below_conduction_band_eV": 1.32}]}, "ground_state": {"method": "r²SCAN+rVV10", "program": "our DFT code", "energy_above_hull_meV_per_atom": 299, "magnetic_order": "none"}, "notes_on_the_results": {"notes": ["VASP then ran HSE06 on three of the defect's structures and on the perfect cell, with the atoms held. Those are the states that were stable in r²SCAN or might become so, and the hybrid hasn't tested any other charge. The valence-band top is the perfect cell's highest level, moved by r²SCAN's step from its k-point to the true top, and the gap of 3.5 eV is HSE06's by our DFT code.", "As the Fermi level rises through the gap, the defect's charge goes from +1 to 0, then −1. (+1/0) lies 0.76 eV above the valence-band top and 2.78 eV below the conduction-band bottom. (0/−1) lies 2.22 eV above the valence-band top and 1.32 eV below the conduction-band bottom.", "Counting from the valence-band top, the study from r²SCAN+rVV10's energies, in the same gap, has (+1/0) at 0.62 eV; (0/−1) at 2.18 eV.", "At a charge of −1, it has 1 C at 1.70 Å, where F had 1 C at 1.33 Å, and lies 0.4 Å off the site. At a charge of 0, with one unpaired electron and 46% of the atoms' spin on one S, it has 1 C at 1.69 Å, where F had 1 C at 1.33 Å, and lies 0.4 Å off the site. At a charge of +1, it has 2 C at 1.72 to 1.96 Å, where F had 1 C at 1.33 Å, and lies 1.0 Å off the site.", "HSE06 often makes so wide a gap too narrow, by a few tenths of an eV or, in the widest, by over 2 eV, so levels may lie further from one edge or both than is given, and one just inside the true gap may be missed.", "The remaining notes are on the crystal's structure and ground state.", "Its volume ends 6% smaller than in the measured structure from which it began. The calculation leaves out thermal and zero-point expansion."], "on_the_method": {"known_error": "Only two deep acceptors' levels were checked, which were 0.06 and 0.13 eV deeper than measured."}}, "run_times": {"this_property": ["Our DFT code, r²SCAN single point, 2 runs (72 atoms): 9 s (18 k-points) and 39 s (72 k-points) on 16 vCPUs (Intel Xeon).", "Our DFT code, r²SCAN single point with band energies, 4 runs (72 atoms): from 25 s (18 k-points, bands at 45 k-points) to 77 s (18 k-points, bands at 95 k-points) on 16 vCPUs (Intel Xeon), summing to 3.1 min.", "Our DFT code, HSE06 single point with band energies (72 atoms, 12 k-points, bands at 2 k-points): 4.4 min on 32 vCPUs (Intel Xeon).", "Our DFT code, r²SCAN DFPT Γ-point phonons, permittivity and Born charges with their ground state (72 atoms, 24 k-points, further k-points of its own for the field's response): 5.8 min on 16 vCPUs (Intel Xeon).", "pydefect, finite-size charge corrections, 13 runs: 2 to 3 s each on 4 vCPUs, summing to 32 s.", "Its runs, timed or not, include those on the perfect crystal, and the semilocal search for the defect's structures."]}}